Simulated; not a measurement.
{"formula": "Ba3Ru4Ga4", "space_group": "I-43m", "property": "plasma frequency and Fermi velocity", "method": {"name": "r²SCAN", "program": "The DFT code and BoltzTraP2 26.3.1", "known_error": "In our tests on 28 metals, its plasma frequencies missed the measured ones by 13% in the median and were mostly too high, most of all in the magnets Fe and FeSn, at 1.7 and 2.6 times the measured."}, "notes": ["BoltzTraP2 interpolated the bands from 220 irreducible k-points. The sums over the Fermi surface are at 300 K, without spin–orbit coupling. The plasma frequency is Drude's, unscreened. All electrons are taken to have one mean free path λ, which isn't calculated. Correlations that make electrons heavier are left out."], "structure": {"cell": {"a": 7.917}, "sites": [["Ba", "6b", 0, 0.5, 0.5], ["Ru", "8c", 0.1201, 0.1201, 0.1201], ["Ga", "8c", 0.3065, 0.3065, 0.3065]], "relaxed_in": "r²SCAN", "starting_structure": "a calculated one from the Alexandria database"}, "values": {"plasma_frequency_eV": 1.17, "rms_fermi_velocity_1e5_m_per_s": 2.21, "resistivity_times_mean_free_path_1e-16_ohm_m2": 86.8}, "ground_state": {"method": "r²SCAN", "program": "dft", "energy_above_hull_meV_per_atom": 75, "magnetic_order": "none"}, "notes_on_the_results": {"notes": ["On their own k-mesh, these sums have 0.24 states per eV and atom at the Fermi level."]}, "run_times": {"this_property": ["r²SCAN single point with band energies, 2 runs (11 atoms, 6×6×6 k-mesh): 25 s (bands at 20 k-points) and 38 s (bands at 47 k-points) on 4 vCPUs (Intel Xeon).", "r²SCAN single point with band energies, 5 runs (11 atoms, 6×6×6 k-mesh): from 9 s (bands at 104 k-points) to 53 s (bands at 320 k-points) on 16 vCPUs, summing to 1.9 min.", "BoltzTraP2, band interpolation and Boltzmann transport, 4 runs (11 atoms): from 3 s (7 bands, 20 irreducible k-points) to 4 s (9 bands, 220 irreducible k-points) on 4 vCPUs (Intel Xeon), summing to 14 s.", "Together these used 36 vCPU-minutes."]}}